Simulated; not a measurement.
{"formula": "Mg3Nb2O8", "space_group": "C2/m", "property": "Bader charges", "method": {"name": "r²SCAN, with Bader's analysis of the density", "program": "our DFT code", "known_error": "In our tests on over 100 crystals, our DFT code's and VASP's mean charges of an element differed by 0.01 e in the median, and by about 0.3 e at most, in perchlorates, where our DFT code's match a calculation with all the electrons."}, "notes": ["Sites are numbered by element in the order of the structure's list, and are given only where an element's atoms differ by 0.05 e or more.", "A Bader charge is not an oxidation state: in a salt it's usually smaller, and in an alloy it also counts how the atoms share the space.", "Our own script averages the atoms' charges, and gives any maximum of the density on a bond between two like atoms of a non-metal or metalloid to those atoms.", "The remaining notes are on the crystal's structure and ground state.", "In a wide-gap oxide of Ti, V, Nb, Ta, Mo or W, the gap in r²SCAN is typically 0 to 15% below the measured edge of absorption, by our tests."], "values": {"mean_charges_e": {"Mg": 1.77, "Nb": 2.73, "O": -1.34}, "charges_of_unlike_sites_e": {"O1": -1.44, "O2": -1.31, "O3": -1.31}, "mean_basin_volumes_Å3": {"Mg": 4.6, "Nb": 11.1, "O": 14.6}}, "structure": {"cell": {"a": 10.475, "b": 6.077, "c": 5.173, "beta": 111.57}, "sites": [["Mg", "2a", 0, 0, 0], ["Mg", "4h", 0, 0.2569, 0.5], ["Nb", "4i", 0.3113, 0, 0.8488], ["O", "4i", 0.1157, 0, 0.7447], ["O", "4i", 0.3834, 0, 0.2315], ["O", "8j", 0.1182, 0.2521, 0.2545]], "relaxed_in": "r²SCAN", "starting_structure": "a calculated one from the Alexandria database"}, "ground_state": {"method": "r²SCAN", "program": "our DFT code", "energy_above_hull_meV_per_atom": 47, "magnetic_order": "none"}, "run_times": {"this_property": ["Our DFT code, r²SCAN single point with Bader charges (13 atoms, 252 k-points): 15 s on 4 vCPUs (AMD EPYC)."]}}